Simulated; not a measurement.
{"formula": "Ni0.492Ir0.508", "space_group": "Fm-3m", "property": "random alloy", "of": {"alloy": "Ni1-xIrx", "x": 0.508}, "method": {"name": "r²SCAN on a special quasirandom cell of 63 atoms, at 0 K and without the entropy of mixing", "program": "The DFT code, and icet 4.0 for the arrangement", "known_error": "In our tests on eight alloys of two metals, the mixing energy missed the measured or fitted one by 17 meV per atom on average, and by 48 in Cu–Au."}, "notes": ["The cell's spins were started in the ferromagnetic order that was found for Ni. No other start was tried, so a lower state may exist, and a real alloy's spins may be disordered. The mixing energy is taken from each end member's own lowest state, which for Ir has no moments.", "In our tests on metals, r²SCAN made strong magnets' moments 14% too large on average, and gave moments to many that have no magnetic order, which can also shift a mixing energy.", "Spin–orbit coupling is left out, though it is strong on Ir, and can change or remove the moments, and with them the order and any gap.", "The distances are means over each shared site's 12 nearest atoms.", "The formation energy is relative to fcc Ir and ferromagnetic fcc Ni.", "Our list of phases has no other structure of this formula, so none was compared."], "structure": {"cell": {"a": 3.697}, "sites": [[{"Ni": 0.492, "Ir": 0.508}, "4a", 0, 0, 0]], "relaxed_in": "r²SCAN", "starting_structure": "one between the relaxed Ni and Ir, both begun in the structure of Ni, which is a measured one from the Crystallography Open Database"}, "values": {"mixing_energy_meV_per_atom": 34.8, "interaction_parameter_eV_per_shared_site": 0.139, "formation_energy_eV_per_atom": 0.035, "net_spin_moment_μB_per_atom": 0.47, "mean_sizes_of_spin_moments_in_atomic_spheres_μB": {"Ir": 0.27, "Ni": 0.72}, "density_g_per_cm3": 16.63, "volume_Å3_per_atom": 12.63, "volume_above_vegards_law_percent": 2.7, "mean_nearest_neighbour_distances_Å": {"Ni–Ni": 2.59, "Ni–Ir": 2.61, "Ir–Ir": 2.64}}, "ground_state": {"method": "r²SCAN", "program": "dft", "energy_above_hull_meV_per_atom": 55}, "notes_on_the_results": {"notes": ["Among measured and predicted phases the hull is of NiIr (I4_1/amd) and Ir in its lowest form, and lies 20 meV per atom below the end members in this structure, from which the mixing energy is taken.", "The mixing energy takes the end members on their usual meshes, and would be 34.8 meV per atom with them on the cell's own k-points. In our tests on small cells of metals, the k-points left errors of up to 4 meV per atom in the mixing energy.", "The structure is the supercell's average, in Ni's symmetry, and the atoms lie up to 0.10 Å from its sites. A learned potential took the relaxation's first steps, and DFT finished it."]}, "run_times": {"this_property": ["r²SCAN single point, 18 runs: from 1 s (1 atom, 9×9×9 k-mesh, spin-polarised) to 1.9 min (1 atom, 9,072 k-points, spin-polarised) on 4 vCPUs, summing to 3.6 min.", "r²SCAN single point (63 atoms, 144 k-points, spin-polarised): 2.7 h on 32 vCPUs (AMD EPYC).", "r²SCAN relaxation, 5 runs: from 4 s (1 atom, 18×18×18 k-mesh, 5 steps) to 24 s (2 atoms, 4,000 k-points, spin-polarised, 5 steps) on 4 vCPUs, summing to 64 s.", "r²SCAN relaxation, 2 runs (spin-polarised): 27 s (2 atoms, 10,976 k-points, 5 steps) and 6.1 h (63 atoms, 4×4×4 k-mesh, 6 steps) on 16 vCPUs.", "r²SCAN single point with band energies, 2 runs (1 atom): 2 s (14×14×14 k-mesh, bands at 413 k-points) and 10 s (27×27×27 k-mesh, bands at 572 k-points, spin-polarised) on 4 vCPUs.", "The learned potential PET-MAD, first guess at the structure, which DFT may not use (1 atom): 18 s on 4 vCPUs (Intel Xeon).", "The learned potential PET-OMat, relaxations of the shaken end members, with the choice of their supercell (63 atoms): 31 s on 4 vCPUs (Intel Xeon).", "icet and the learned potential PET-OMat, search for a special quasirandom structure, and its relaxation to start DFT from (63 atoms): 24 s on 4 vCPUs (Intel Xeon).", "Together these used 184 vCPU-hours.", "Its runs, timed or not, include those on its pure end members."]}}